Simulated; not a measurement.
{"formula": "LaPd0.75Ni0.25Ge2", "space_group": "Cmcm", "property": "random alloy", "of": {"alloy": "LaPd1-xNixGe2", "x": 0.25}, "method": {"name": "r²SCAN on a special quasirandom cell of 64 atoms, at 0 K and without the entropy of mixing", "program": "The DFT code, and icet 4.0 for the arrangement", "known_error": "We have no test on such alloys, and in our tests on eight alloys of two metals, the mixing energy missed the measured or fitted one by 17 meV per atom on average, and by 48 in Cu–Au."}, "notes": ["Neither end member was found to have moments, and the cell was calculated without spin.", "The cell holds only 4 Ni atoms, so it is a rough stand-in for a random alloy.", "The distances are means over each shared site's 5 nearest atoms."], "structure": {"cell": {"a": 4.392, "b": 17.288, "c": 4.365}, "sites": [["La", "4c", 0, 0.1083, 0.25], [{"Pd": 0.75, "Ni": 0.25}, "4c", 0, 0.3204, 0.25], ["Ge", "4c", 0, 0.4616, 0.25], ["Ge", "4c", 0, 0.7495, 0.25]], "relaxed_in": "r²SCAN", "starting_structure": "one between the relaxed LaPdGe2 and LaNiGe2, both begun in the structure of LaPdGe2, which is a calculated one from the Open Quantum Materials Database"}, "values": {"mixing_energy_meV_per_atom": -0.3, "interaction_parameter_eV_per_shared_site": -0.005, "formation_energy_eV_per_atom": -0.866, "density_g_per_cm3": 7.59, "volume_Å3_per_atom": 20.71, "volume_above_vegards_law_percent": 0.1, "mean_nearest_neighbour_distances_Å": {"Pd–Ge": 2.52, "Ni–Ge": 2.4}}, "ground_state": {"method": "r²SCAN", "program": "dft", "energy_above_hull_meV_per_atom": 0}, "notes_on_the_results": {"notes": ["By a learned potential, LaPdGe2 would distort in this structure and gain 1 meV per atom. Its energy and volume leave that out, while the alloy's cell was free to distort, so the mixing energy may be too low, and the departure from Vegard's law may be the distortion's.", "The mixing energy takes the end members on the cell's own k-points, and would be −1.2 meV per atom with them on their usual meshes. In our tests on small cells of metals, the k-points left errors of up to 4 meV per atom in the mixing energy.", "The structure is the supercell's average, in LaPdGe2's symmetry, and the atoms lie up to 0.16 Å from its sites. A learned potential took the relaxation's first steps, and DFT finished it.", "The formation energy is relative to double hcp La, ferromagnetic fcc Ni, fcc Pd (ferromagnetic in r²SCAN, unlike the real metal; the moments lower that metal by about 10 meV per Pd atom) and diamond Ge."]}, "run_times": {"this_property": ["r²SCAN single point, 9 runs (8 atoms): from 10 s (216 k-points, light settings) to 25 s (540 k-points) on 4 vCPUs (AMD EPYC), summing to 2.3 min.", "r²SCAN single point, 4 runs (16 atoms, spin-polarised, light settings): from 12 s to 17 s (both of those: 120 k-points) on 16 vCPUs, summing to 57 s.", "r²SCAN relaxation, 2 runs (8 atoms): 12 s (280 k-points, 5 steps) and 14 s (540 k-points, 4 steps) on 16 vCPUs (AMD EPYC).", "r²SCAN single point with band energies (8 atoms, 270 k-points, bands at 238 k-points): 15 s on 16 vCPUs (AMD EPYC).", "The learned potential PET-OMat, first guess at the structure, which DFT may not use (8 atoms): 9 s on 4 vCPUs (AMD EPYC).", "r²SCAN single point, 10 runs (8 atoms): from 9 s (224 k-points, light settings) to 31 s (640 k-points) on 4 vCPUs (AMD EPYC), summing to 3.0 min.", "r²SCAN single point, 5 runs: from 7 s (16 atoms, 112 k-points, spin-polarised, light settings) to 4.8 min (64 atoms, 80 k-points) on 16 vCPUs (AMD EPYC), summing to 5.7 min.", "r²SCAN relaxation, 2 runs: 7 s (8 atoms, 280 k-points, 5 steps) and 5.4 min (64 atoms, 36 k-points, 6 steps) on 16 vCPUs (AMD EPYC).", "r²SCAN single point with band energies (8 atoms, 270 k-points, bands at 262 k-points): 11 s on 16 vCPUs (AMD EPYC).", "The learned potential PET-MAD, relaxations of the shaken end members, with the choice of their supercell (64 atoms): 54 s on 4 vCPUs (AMD EPYC).", "icet and the learned potential PET-MAD, search for a special quasirandom structure, and its relaxation to start DFT from (64 atoms): 54 s on 4 vCPUs (AMD EPYC).", "Together these used 4.0 vCPU-hours.", "Its runs, timed or not, include those on its pure end members."]}}